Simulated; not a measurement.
{"formula": "Zr3SnCN", "space_group": "P-3m1", "property": "Mössbauer parameters", "of": {"nucleus": "119Sn"}, "method": {"name": "r²SCAN", "program": "dft", "known_error": "In our tests its isomer shifts missed 27 measured ones by 0.12 mm/s on average, and its splittings were typically a quarter off, and too large for tin(II)."}, "notes": ["The parameters are for atoms at rest. Velocities are for the γ ray of 23.87 keV. The splitting has the sign of eQVzz, for the excited level's tabulated quadrupole moment Q of −132 mb (Stone, IAEA, INDC(NDS)-0833, 2021).", "The isomer shift is against CaSnO₃ or SnO₂, from the density at the nucleus by a straight line that is fitted to the measured shifts of 27 sites. How well it ranks similar crystals hasn't been tested.", "Spin–orbit coupling is left out, which can move the gradients at and beside Sn. In our tests it moved some heavy elements' by next to nothing, and Bi's in Bi₂Se₃ by over half."], "values": {"sites": {"Sn": {"isomer_shift_mm_per_s": 2.03, "quadrupole_splitting_mm_per_s": 2.48, "Vzz_1e21_V_per_m2": -29.9, "asymmetry": 0, "Vzz_axis": "along c"}}}, "structure": {"cell": {"a": 3.31, "c": 20.109}, "sites": [["Zr", "1a", 0, 0, 0], ["Zr", "1b", 0, 0, 0.5], ["Zr", "2d", "1/3", "2/3", 0.1297], ["Zr", "2d", "1/3", "2/3", 0.3706], ["Sn", "2c", 0, 0, 0.251], ["C", "2d", "1/3", "2/3", 0.93], ["N", "2d", "1/3", "2/3", 0.5636]], "relaxed_in": "r²SCAN", "starting_structure": "a calculated one from the Open Quantum Materials Database"}, "ground_state": {"method": "r²SCAN", "program": "dft", "energy_above_hull_meV_per_atom": 43, "magnetic_order": "none"}, "notes_on_the_results": {"notes": ["By Löwdin's projections, Sn's valence shell holds 1.43 s and 2.84 p electrons, of which the p orbital along the axis of Vzz holds 1.21 electrons, and the two across it 0.82 each on average. These counts move charge from anions to cations, so they compare only between sites with like neighbours, and to about 0.03 electron. In our tests such counts followed large changes of a gradient, but not always those of about 10%. In a few test crystals an s electron was worth about +3.6 mm/s of shift, and a p electron −0.4."]}, "run_times": {"this_property": ["r²SCAN single point with electric field gradients (12 atoms, 1,444 k-points): 12 s on 16 vCPUs (AMD EPYC).", "r²SCAN single point with electric field gradients (12 atoms, 450 k-points): 22 s on 4 vCPUs (AMD EPYC).", "r²SCAN single point (12 atoms, 450 k-points): 26 s on 4 vCPUs (AMD EPYC).", "Together these used 6.4 vCPU-minutes."]}}